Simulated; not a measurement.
{"formula": "La2NiZrS5", "space_group": "Cmc2_1", "property": "orbital make-up of the electronic states", "method": {"name": "r²SCAN, with Löwdin's projections of the states", "program": "our DFT code", "known_error": "In our tests on 61 crystals, our DFT code and VASP agreed within 0.05 eV on a centre and 1 point on a share nine times in ten, but another choice of orbitals often changes a share by 10 to 60% of itself, and typically moves a centre by 0.1 eV, or by 0.3 for an early metal's d and 0.7 for a metal's p."}, "notes": ["Our DFT code projects the states on free atoms' orbitals, made orthogonal by Löwdin's method, and our own script averages over energy, so counts and shares are approximate.", "A shell's centre is the mean energy of the middle 80% of its filled states, over all its element's atoms, and its marks are the means around their 10% and 90% points. Its count includes its share of the bonds, so a formally empty shell has one too.", "Energies are from the Fermi level, and states are counted down to −12 eV, or −17 for La 5d, Zr 4d and S 3p. A shell may have gaps between its marks, so its centre is a mean and needn't be a level. Weight in a distant band can pull a mark far out, and the centre too.", "Densities of states are of both spins, and are converged to about 5%, except beside narrow peaks and in dips. Those at the Fermi level are averaged over about 0.1 eV, so beside a steep edge they take in its tail.", "The rest of the states lies in shells that aren't named, such as most elements' outer s, or in no orbital, as between the atoms. Most metals' empty p shells aren't projected on, so their neighbours' counts and shares take in part of that weight.", "The d shell of La is wide enough to take in part of the neighbours' states, so its weight in the filled states and at the Fermi level can be too high.", "The f shell of La is empty in the free atom, so its count is mixed in from other states, and its weight in the filled states and at the Fermi level depends much on the projection."], "caution": "The crystal's structure or ground state is in some doubt; see the notes after the results.", "values": {"filled_shells": {"La 5d": {"electrons_per_atom": 1.8, "centre_eV": null, "lower_mark_eV": null, "upper_mark_eV": -1.6}, "La 4f": {"electrons_per_atom": 0.2, "centre_eV": -2.71, "lower_mark_eV": -4.6, "upper_mark_eV": -0.6}, "Ni 3d": {"electrons_per_atom": 8.8, "centre_eV": -1.63, "lower_mark_eV": -4.1, "upper_mark_eV": -0.6}, "Zr 4d": {"electrons_per_atom": 2.8, "centre_eV": null, "lower_mark_eV": null, "upper_mark_eV": -0.7}, "S 3p": {"electrons_per_atom": 4.6, "centre_eV": -3.98, "lower_mark_eV": -5.5, "upper_mark_eV": -2.2}}, "states_at_the_fermi_level_per_eV_per_atom": 0.057, "mean_states_per_eV_per_atom_in_ranges_from_the_fermi_level": {"−1.5 to 0 eV": 0.61, "−0.3 to 0 eV": 0.17, "0 to 0.3 eV": 0.13, "0 to 1.5 eV": 0.33}, "shares_at_the_fermi_level_percent": {"Ni 3d": 47, "S 3p": 22, "Zr 4d": 16, "La 5d": 6, "La 4f": 4, "the rest": 4}, "states_at_the_fermi_level_per_eV_per_atom_of_its_element": {"La 5d": 0.016, "La 4f": 0.01, "Ni 3d": 0.24, "Zr 4d": 0.083, "S 3p": 0.023}}, "structure": {"cell": {"a": 3.848, "b": 16.507, "c": 11.798}, "sites": [["La", "4a", 0, 0.118, 0], ["La", "4a", 0, 0.1193, 0.3596], ["Ni", "4a", 0, 0.4324, 0.0939], ["Zr", "4a", 0, 0.1774, 0.6802], ["S", "4a", 0, 0.0287, 0.6864], ["S", "4a", 0, 0.3034, 0.3361], ["S", "4a", 0, 0.3064, 0.0305], ["S", "4a", 0, 0.3415, 0.6802], ["S", "4a", 0, 0.5001, 0.9298]], "relaxed_in": "r²SCAN", "starting_structure": "a calculated one from the Alexandria database"}, "ground_state": {"method": "r²SCAN", "program": "our DFT code", "energy_above_hull_meV_per_atom": 38, "magnetic_order": "none"}, "notes_on_the_results": {"notes": ["Part of La 5d lies far down, among the s bands, which pull its lower mark down to −12.6 eV, and can pull its centre too, which comes out at −4.80 eV, so neither is given as a value.", "Part of Zr 4d lies far down, among the s bands, which pull its lower mark down to −9.6 eV, and can pull its centre too, which comes out at −3.67 eV, so neither is given as a value.", "Within 1.5 eV of the Fermi level the density of states, per eV and atom and averaged over about 0.1 eV, is highest (1.09) at the upper end of that range. Within 1.5 eV of the Fermi level it is lowest (0.052) at +0.05 eV.", "The remaining notes are on the crystal's structure and ground state.", "The ground state's bands, in r²SCAN, touch or overlap only slightly, and that functional can close a real gap."]}, "run_times": {"this_property": ["Our DFT code, r²SCAN single point with density of states (18 atoms, 300 k-points, 1,944-point k-mesh for the density of states): 2.8 min on 16 vCPUs (AMD EPYC)."]}}